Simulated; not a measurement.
{"formula": "Na2CO3·10H2O", "space_group": "Cc", "property": "band gap", "method": {"name": "HSE06, without phonons or spin–orbit coupling, but for the values that name the coupling", "program": "dft", "known_error": "In our tests on crystals of molecules or rare-gas atoms, HSE06's gap was 2 to 4.6 eV narrower than our G₀W₀'s and 3.8 narrower than one measured band gap, though 0.3 above one edge of absorption."}, "structure": {"cell": {"a": 12.494, "b": 8.621, "c": 12.451, "beta": 115.05}, "sites": [["Na", "4a", -0.0016, 0.0373, -0.0029], ["Na", "4a", 0.2347, 0.4618, 0.7462], ["H", "4a", 0.0034, 0.4613, 0.2562], ["H", "4a", 0.0283, 0.2045, 0.6569], ["H", "4a", 0.0524, 0.369, 0.9349], ["H", "4a", 0.0518, 0.2545, 0.1898], ["H", "4a", 0.0995, 0.3828, 0.4968], ["H", "4a", 0.1373, 0.1149, 0.2427], ["H", "4a", 0.1356, 0.2331, 0.8526], ["H", "4a", 0.1588, 0.2836, 0.0344], ["H", "4a", 0.1839, 0.2442, 0.5619], ["H", "4a", 0.1966, 0.1226, 0.7964], ["H", "4a", 0.2461, 0.0125, 0.6517], ["H", "4a", 0.2546, 0.0187, 0.5303], ["H", "4a", 0.2614, 0.3706, 0.4704], ["H", "4a", 0.3022, 0.2237, 0.2131], ["H", "4a", 0.2917, 0.2627, 0.3874], ["H", "4a", 0.3483, 0.3262, 0.1375], ["H", "4a", 0.429, 0.2146, 0.0468], ["H", "4a", 0.4465, 0.2677, 0.851], ["H", "4a", 0.4732, 0.385, 0.7732], ["H", "4a", 0.4757, 0.0186, 0.6212], ["C", "4a", 0.3754, 0.0066, 0.8906], ["O", "4a", 0.0375, 0.4502, 0.1984], ["O", "4a", 0.0554, 0.1399, 0.1913], ["O", "4a", 0.0884, 0.2669, 0.9588], ["O", "4a", 0.1578, 0.2226, 0.7853], ["O", "4a", 0.1804, 0.3582, 0.5538], ["O", "4a", 0.2035, 0.0468, 0.5696], ["O", "4a", 0.2838, 0.3162, 0.1633], ["O", "4a", 0.2906, 0.061, 0.3028], ["O", "4a", 0.3016, 0.3682, 0.4171], ["O", "4a", 0.3643, 0.0348, 0.9862], ["O", "4a", 0.4335, 0.3757, 0.8264], ["O", "4a", 0.4546, 0.3156, 0.0857], ["O", "4a", 0.47, 0.0471, 0.8803]], "relaxed_in": "r²SCAN+rVV10", "starting_structure": "a measured one from the Crystallography Open Database"}, "values": {"band_gap_eV": 6.35, "gap_type": "direct", "valence_top_at": "Γ", "conduction_bottom_at": "Γ", "least_direct_gap_eV": 6.35, "band_gap_with_spin_orbit_eV": 6.35}, "ground_state": {"method": "r²SCAN+rVV10", "program": "dft", "energy_above_hull_meV_per_atom": 0, "band_gap_eV": 4.98, "magnetic_order": "none"}, "notes_on_the_results": {"notes": ["Spin–orbit coupling doesn't change the gap in r²SCAN on this structure, and so is taken not to change HSE06's."]}, "run_times": {"this_property": ["HSE06 single point with band energies (72 atoms, 15 k-points, bands at 5 k-points): 80 s on 16 vCPUs (Intel Xeon).", "r²SCAN single point, 2 runs (72 atoms): 18 s (18 k-points) and 32 s (75 k-points) on 16 vCPUs (Intel Xeon).", "r²SCAN single point with band energies, 2 runs (72 atoms, 18 k-points): 14 s (bands at 14 k-points) and 26 s (bands at 50 k-points) on 16 vCPUs (AMD EPYC).", "r²SCAN+SOC single point with band energies (72 atoms, 18 k-points, with a search for the band edges over many further k-points): 2.5 min on 16 vCPUs (Intel Xeon).", "Together these used 85 vCPU-minutes.", "Of these, the runs added for a study of the band edges with spin–orbit coupling (methods run: r²SCAN, r²SCAN+SOC) used 64 vCPU-minutes.", "A calculation may also rest on runs that weren't added for it."]}}